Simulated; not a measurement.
{"film": "amorphous InGaZnO₄", "guest": "Ga", "charge": "+3", "method": "Plane-wave PAW DFT in our DFT code, at Γ, in fixed periodic cells with one added atom of the guest. Many starts were proposed by a learned potential, and r²SCAN found every structure here, with a cutoff of 330 eV, coarse grids and a held total spin. Energies are single points at those structures, with a free spin and the program's search for lower electronic states, in r²SCAN, r²SCAN+rVV10 and PBEsol at 570 eV, and in HSE06 and DD-PBE0 at 510 eV. (The cutoffs are smooth, and the program's warnings quote their upper ends, 10% higher.) Another method may prefer another site, spin or path than r²SCAN's. DD-PBE0 is PBE0 with 1/ε∞ of exact exchange, here 0.25. A full shell with a wide gap was tested for a magnetic state only in r²SCAN. There is no spin–orbit coupling, and no thermal or zero-point term. A cell's highest filled and lowest empty Kohn–Sham levels are given where they lie at the guest, shifted for its images, which can put them outside the gap.", "cells": "The film is modelled by 6 periodic cells, with no surface, which were chosen from 8 for a low energy and a wide gap. First the learned potential PET-MAD-S 1.6 quenched them from the melt at a median rate of about 60 K/ps, with springs to keep hot anions from pairing. r²SCAN, in an earlier build of our DFT code, then aged each by keeping whichever of over 100 local disturbances lowered it, and r²SCAN+rVV10 relaxed it to zero stress. This record uses 3 of them.", "check_against_measurements": "This film and charge haven't been checked. In the method's main check, which it missed, singly charged ions' barriers in SiO₂ and As₂Se₃ were about a quarter too low. Six looser comparisons were from 56% too low to 31% too high, and four disputed or doubtful measurements were missed by factors of 2 to 9.", "known_errors": "Cells' barriers scatter by a median 21% of their mean. A missed chain leaves a barrier too high, and a missed site too low. Searched twice as hard from another seed, 11 barriers under 2.8 eV moved by a mean of 7% (37% at worst). Higher ones are usually too high: 11 moved by a mean of 12% (39% at worst), mostly downwards. The RPA, at r²SCAN's structures, differed from 113 full shells' barriers by a mean of 4%, and VASP's r²SCAN from 14 barriers by 1%. In cells four times as large, 9 barriers at charge +1 moved by a mean of 1.4%, and 3 other saddles weren't found again. Real films have rarer and deeper traps, and other defects, than a few small cells do.", "film_alone": {"atoms_in_a_cell": {"Ga": 15, "In": 15, "O": 60, "Zn": 15}, "density_g_per_cm3": 6.12, "r²SCAN_permittivity_at_Γ_as_a_median_of_three_cells": {"static": 12.6, "optical": 3.97}, "gap_at_Γ_eV": {"r²SCAN": 1.51, "r²SCAN+rVV10": 1.47, "PBEsol": 0.96, "HSE06": 2.66, "DD-PBE0": 3.38}}, "definitions": "A cell's barrier is the highest top on the lowest chain of hops found that takes the guest from its lowest site to a site at least 10 Å away, and counts from the lowest site. The search, in r²SCAN, pulled the guest from the low sites in many directions, ran elastic bands between some of them, converged the saddles that mattered, and relaxed to both sides of each. The other methods were run only at the first site and r²SCAN's one or two highest tops, so they can miss their own highest. It's that atom's own barrier, with no field and no other defect. The charge is the whole cell's, and the barrier has no correction for its images. The film's strain energy is that of its atoms as they stand, with the guest taken away, over the untouched film. Its lasting change compares the last site with the first, each emptied and relaxed. Two of the film's atoms count as bonded up to 0.33 Å over their covalent radii's sum, unless both are Si, Ge, B or P and they share two or more N, O or C neighbours. A bond is listed as broken or made only if their distance also changes by over 0.5 Å, and a metal's contacts with metals, Si or Ge aren't listed.", "this_charge's_mean_energy_over_the_stablest_at_mid-gap_eV": {"r²SCAN": 0.0, "HSE06": 0.0}, "mean_barrier_eV": {"r²SCAN": 3.02, "r²SCAN+rVV10": 3.03, "PBEsol": 2.75, "HSE06": 3.02, "DD-PBE0": 3.03}, "methods_spread_percent_of_r²SCAN's": 9, "methods_agree_on_the_cells'_order": false, "rates": {"about": "log₁₀ of the rate a second of such a move, from each method's mean barrier, with an assumed prefactor of 10¹³ a second, no field, and the film and the charge unchanged. An error of 0.2 eV is 1.5 powers of ten at 400 °C.", "100 °C": {"r²SCAN": -27.8, "r²SCAN+rVV10": -27.9, "PBEsol": -24.1, "HSE06": -27.8, "DD-PBE0": -27.9, "r²SCAN's_slowest_and_fastest_cells": [-30.2, -25.0]}, "400 °C": {"r²SCAN": -9.6, "r²SCAN+rVV10": -9.7, "PBEsol": -7.6, "HSE06": -9.6, "DD-PBE0": -9.7, "r²SCAN's_slowest_and_fastest_cells": [-11.0, -8.1]}}, "by_cell": {"cell 1": {"search": "22 paths that a learned potential proposed, 581 pulls and 20 bands met 360 sites and 97 converged saddles, in 25,979 force calls, of which the last 5,178 gained little or nothing. It had gone on from a lower site that was found after it first ended.", "barrier_eV": {"r²SCAN": 2.82, "r²SCAN+rVV10": 2.77, "PBEsol": 2.52, "HSE06": 3.04, "DD-PBE0": 3.06}, "r²SCAN": {"lowest_site": {"film's_bonds_changed": {"broken": {"Ga–O": 2, "Zn–O": 5}, "made": {"Ga–O": 2, "Zn–O": 3}}, "neighbours_Å": "O 1.93, O 1.97, O 1.99, O 1.99, O 1.99", "guest's_Bader_charge_e": 2.0, "cell's_moment_μB": 0, "film's_strain_energy_eV": 5.67, "atoms_within_3.6_Å_of_the_guest_xyz": "O -0.96 1.43 0.85; O 0.83 -1.38 -1.13; O -1.17 -1.46 0.68; O 1.57 1.08 -0.58; O -1.29 0.18 -1.50; O 1.37 0.46 2.21; Ga -0.36 -1.13 -2.78; In -2.85 -1.13 -0.71; Ga -1.33 1.84 -2.24; In -0.26 -3.21 -0.36; Zn 1.20 3.02 -0.38; Zn 3.29 0.40 0.07; In 0.03 2.23 2.53; Ga -2.67 2.09 0.56; O 0.55 0.47 -3.37; O -1.51 -2.44 -1.96; In 2.42 0.62 -2.57; Ga 0.64 -0.72 3.46"}, "highest_top": {"distance_from_the_lowest_site_Å": 8.6, "film's_bonds_changed_since_then": {"broken": {"Ga–O": 6, "In–O": 9, "Zn–O": 15}, "made": {"Ga–O": 9, "In–O": 10, "Zn–O": 14}}, "neighbours_Å": "O 1.82, O 1.85, O 1.88, O 2.23, O 2.41", "guest's_Bader_charge_e": 1.95, "cell's_moment_μB": 0, "film's_strain_energy_eV": 7.24, "atoms_within_3.6_Å_of_the_guest_xyz": "O 1.34 -1.00 -0.72; O -0.92 -1.27 0.97; O -0.69 1.74 -0.21; O 1.03 -0.08 1.98; O -1.40 -0.79 -1.80; Zn -0.85 0.06 2.55; Zn 2.78 0.50 -0.66; O 1.64 1.73 -1.78; Ga 0.35 -2.31 2.12; In 0.48 -1.86 -2.55; Zn -2.26 1.82 -1.37; O -1.87 1.59 2.22; Zn -2.75 -1.81 0.93; Ga -1.39 3.12 1.05; Zn 0.59 3.32 -1.21; O 3.12 1.52 0.90"}, "hops": [{"top_eV": 2.08, "neighbours_at_the_top_Å": "O 1.80, O 1.85, O 1.89, O 1.93", "next_site_eV": 1.25, "neighbours_there_Å": "O 1.92, O 1.96, O 1.99, O 2.00, O 2.05, O 2.12", "guest_moves_Å": 3.0, "film's_largest_move_Å": 3.3, "lesser_sites_passed": 6}, {"top_eV": 2.43, "neighbours_at_the_top_Å": "O 1.88, O 1.90, O 1.90, O 1.91", "next_site_eV": 1.02, "neighbours_there_Å": "O 1.84, O 1.84, O 1.86, O 1.99, O 2.11", "guest_moves_Å": 0.6, "film's_largest_move_Å": 2.4, "lesser_sites_passed": 2}, {"top_eV": 1.93, "top_is": "the highest point of a pull or a band, as no saddle converged", "neighbours_at_the_top_Å": "O 1.75, O 1.78, O 1.80, O 2.28", "next_site_eV": 0.98, "neighbours_there_Å": "O 1.77, O 1.85, O 1.87, O 1.91", "guest_moves_Å": 0.4, "film's_largest_move_Å": 0.9}, {"top_eV": 1.98, "neighbours_at_the_top_Å": "O 1.75, O 1.78, O 1.79, O 2.43", "next_site_eV": 0.07, "neighbours_there_Å": "O 1.79, O 1.84, O 1.87, O 1.90", "guest_moves_Å": 2.6, "film's_largest_move_Å": 2.2, "lesser_sites_passed": 2}, {"top_eV": 2.58, "top_is": "the highest point of a pull or a band, as no saddle converged", "neighbours_at_the_top_Å": "O 1.80, O 1.80, O 1.89", "next_site_eV": 0.6, "neighbours_there_Å": "O 1.81, O 1.83, O 1.88, O 1.90", "guest_moves_Å": 3.5, "film's_largest_move_Å": 2.5, "lesser_sites_passed": 6}, {"top_eV": 2.82, "neighbours_at_the_top_Å": "O 1.82, O 1.85, O 1.88, O 2.23, O 2.41", "next_site_eV": 1.53, "neighbours_there_Å": "O 1.84, O 1.85, O 1.95, O 2.00, O 2.22", "guest_moves_Å": 3.5, "film's_largest_move_Å": 2.0, "lesser_sites_passed": 5}], "film's_bonds_changed_at_the_end": {"broken": {"Ga–O": 6, "In–O": 9, "Zn–O": 18}, "made": {"Ga–O": 7, "In–O": 9, "Zn–O": 16}}, "lasting_change_in_the_film_eV": 0.52}}, "cell 2": {"search": "11 paths that a learned potential proposed, 421 pulls and 12 bands met 217 sites and 47 converged saddles, in 17,140 force calls, of which the last 4,704 gained little or nothing. It had gone on from a lower site that was found after it first ended.", "barrier_eV": {"r²SCAN": 3.04, "r²SCAN+rVV10": 3.09, "PBEsol": 2.9, "HSE06": 2.81, "DD-PBE0": 2.82}, "r²SCAN": {"lowest_site": {"film's_bonds_changed": {"broken": {"Ga–O": 6, "In–O": 9, "Zn–O": 8}, "made": {"Ga–O": 6, "In–O": 12, "Zn–O": 8}}, "neighbours_Å": "O 1.91, O 1.93, O 1.98, O 1.98, O 2.05", "guest's_Bader_charge_e": 1.99, "cell's_moment_μB": 0, "film's_strain_energy_eV": 4.65, "atoms_within_3.6_Å_of_the_guest_xyz": "O -0.40 1.58 -0.99; O 1.28 -1.31 -0.58; O -1.67 0.24 1.03; O 1.22 0.85 1.30; O -1.28 -1.08 -1.18; O 0.12 -1.86 2.00; Ga -2.51 -1.22 0.23; Zn 0.06 -2.41 -1.81; O 2.31 1.76 -1.17; Ga -1.98 2.42 -0.29; Zn -1.59 0.15 -2.76; Zn 1.63 -2.55 0.98; Ga 2.85 1.38 0.53; Ga 0.87 2.88 -1.27; Zn 0.39 2.65 1.93; In 1.17 -0.40 3.12; Zn 3.05 -0.98 -1.31; Ga -1.93 1.14 2.66; O -1.52 2.72 1.56"}, "highest_top": {"distance_from_the_lowest_site_Å": 5.3, "film's_bonds_changed_since_then": {"broken": {"Ga–O": 6, "In–O": 13, "Zn–O": 8}, "made": {"Ga–O": 5, "In–O": 10, "Zn–O": 7}}, "neighbours_Å": "O 1.83, O 1.86, O 1.88, O 1.92", "guest's_Bader_charge_e": 1.89, "cell's_moment_μB": 0, "film's_strain_energy_eV": 5.95, "atoms_within_3.6_Å_of_the_guest_xyz": "O -0.37 1.80 -0.02; O -0.19 -0.60 1.75; O 1.79 -0.54 -0.18; O -0.95 -1.51 -0.71; O 0.59 0.00 -2.49; In 0.83 -2.33 0.90; Zn -0.39 1.63 -2.13; Ga -2.70 -0.69 -0.67; O -2.01 0.57 -2.15; In -1.80 1.96 1.62; Ga 3.01 0.88 -0.15; O 2.23 1.97 1.08; O -3.16 0.62 0.64; In 2.09 -1.41 -2.11; Ga 0.92 3.19 0.78"}, "hops": [{"top_eV": 1.74, "neighbours_at_the_top_Å": "O 1.89, O 1.93, O 1.96, O 2.00, O 2.05", "next_site_eV": 0.38, "neighbours_there_Å": "O 1.88, O 1.88, O 2.01, O 2.05, O 2.12", "guest_moves_Å": 1.3, "film's_largest_move_Å": 1.6, "lesser_sites_passed": 3}, {"top_eV": 2.28, "neighbours_at_the_top_Å": "O 1.83, O 1.88, O 1.93, O 1.95", "next_site_eV": 1.59, "neighbours_there_Å": "O 1.88, O 1.93, O 1.94, O 1.98, O 2.22", "guest_moves_Å": 1.6, "film's_largest_move_Å": 3.8}, {"top_eV": 3.04, "neighbours_at_the_top_Å": "O 1.83, O 1.86, O 1.88, O 1.92", "next_site_eV": 0.68, "neighbours_there_Å": "O 1.85, O 1.87, O 1.96, O 1.99, O 2.00", "guest_moves_Å": 4.8, "film's_largest_move_Å": 2.6, "lesser_sites_passed": 6}, {"top_eV": 2.69, "neighbours_at_the_top_Å": "O 1.83, O 1.85, O 1.90, O 1.91, O 2.15", "next_site_eV": 1.41, "neighbours_there_Å": "O 1.82, O 1.91, O 1.96, O 1.96, O 1.98", "guest_moves_Å": 0.3, "film's_largest_move_Å": 3.2, "lesser_sites_passed": 1}, {"top_eV": 2.25, "neighbours_at_the_top_Å": "O 1.78, O 1.81, O 1.89, O 2.03", "next_site_eV": 0.5, "neighbours_there_Å": "O 1.80, O 1.84, O 1.86, O 1.88", "guest_moves_Å": 2.1, "film's_largest_move_Å": 2.8, "lesser_sites_passed": 1}, {"top_eV": 2.54, "neighbours_at_the_top_Å": "O 1.76, O 1.79, O 1.83, O 2.20", "next_site_eV": 2.53, "neighbours_there_Å": "O 1.77, O 1.81, O 1.84, O 2.07", "guest_moves_Å": 2.6, "film's_largest_move_Å": 1.2, "lesser_sites_passed": 3}], "film's_bonds_changed_at_the_end": {"broken": {"Ga–O": 8, "In–O": 14, "Zn–O": 10}, "made": {"Ga–O": 9, "In–O": 12, "Zn–O": 12}}, "lasting_change_in_the_film_eV": 0.6}}, "cell 3": {"search": "26 paths that a learned potential proposed, 551 pulls and 15 bands met 397 sites and 115 converged saddles, in 27,266 force calls, of which the last 5,180 gained little or nothing. It had gone on from a lower site that was found after it first ended.", "barrier_eV": {"r²SCAN": 3.2, "r²SCAN+rVV10": 3.24, "PBEsol": 2.84, "HSE06": 3.21, "DD-PBE0": 3.22}, "r²SCAN": {"lowest_site": {"film's_bonds_changed": {"broken": {"Ga–O": 8, "In–O": 6, "Zn–O": 9}, "made": {"Ga–O": 4, "In–O": 5, "Zn–O": 10}}, "neighbours_Å": "O 1.78, O 1.85, O 1.89, O 1.92", "guest's_Bader_charge_e": 1.92, "cell's_moment_μB": 0, "film's_strain_energy_eV": 5.13, "atoms_within_3.6_Å_of_the_guest_xyz": "O -0.08 0.50 1.71; O 1.52 0.69 -0.79; O -0.31 -1.81 -0.42; O -1.21 0.85 -1.23; In 0.46 1.36 -2.68; Zn 1.66 0.78 2.43; In 0.46 -2.10 -2.42; In -2.31 -2.36 0.27; Zn -2.41 -0.37 -2.26; Zn 2.03 2.63 -0.37; In -2.34 2.51 -0.35; In -1.91 0.49 2.84; O -2.30 -1.55 2.17"}, "highest_top": {"distance_from_the_lowest_site_Å": 6.1, "film's_bonds_changed_since_then": {"broken": {"Ga–O": 2, "In–O": 1, "Zn–O": 12}, "made": {"Ga–O": 4, "In–O": 2, "Zn–O": 7}}, "neighbours_Å": "O 1.82, O 1.82, O 1.98, O 2.08, O 2.32", "guest's_Bader_charge_e": 1.92, "cell's_moment_μB": 0, "film's_strain_energy_eV": 6.51, "atoms_within_3.6_Å_of_the_guest_xyz": "O -0.27 -1.72 -0.52; O 0.73 0.85 1.44; O -0.97 1.04 -1.39; O 1.68 0.55 -1.11; O -1.87 0.63 1.21; In -1.25 -0.97 -2.45; Zn 1.33 -2.59 0.35; In -0.71 2.53 1.33; Zn 2.19 1.88 0.64; In 0.81 2.14 -2.21; O 0.73 3.21 -0.06; O 1.58 -2.17 2.14; Zn -3.41 -0.30 0.34; Ga -2.58 2.04 -1.07; O 2.75 -2.11 -0.85"}, "hops": [{"top_eV": 1.49, "neighbours_at_the_top_Å": "O 1.78, O 1.81, O 1.86", "next_site_eV": 0.09, "neighbours_there_Å": "O 1.91, O 1.95, O 1.97, O 1.97, O 2.00", "guest_moves_Å": 1.9, "film's_largest_move_Å": 2.8, "lesser_sites_passed": 2}, {"top_eV": 3.06, "neighbours_at_the_top_Å": "O 1.75, O 1.75, O 1.90", "next_site_eV": 1.24, "neighbours_there_Å": "O 1.83, O 1.85, O 1.88, O 1.91", "guest_moves_Å": 3.7, "film's_largest_move_Å": 1.0, "lesser_sites_passed": 5}, {"top_eV": 1.56, "neighbours_at_the_top_Å": "O 1.85, O 1.88, O 1.91, O 2.01", "next_site_eV": 1.18, "neighbours_there_Å": "O 1.90, O 1.92, O 1.99, O 2.02, O 2.13", "guest_moves_Å": 1.6, "film's_largest_move_Å": 1.0, "lesser_sites_passed": 2}, {"top_eV": 3.2, "neighbours_at_the_top_Å": "O 1.82, O 1.82, O 1.98, O 2.08, O 2.32", "next_site_eV": 2.19, "neighbours_there_Å": "O 1.85, O 1.91, O 1.93, O 1.96, O 2.17", "guest_moves_Å": 3.3, "film's_largest_move_Å": 2.3, "lesser_sites_passed": 6}, {"top_eV": 2.43, "neighbours_at_the_top_Å": "O 1.89, O 1.90, O 2.00, O 2.01, O 2.03", "next_site_eV": 0.27, "neighbours_there_Å": "O 1.89, O 1.90, O 1.93, O 1.98, O 2.40, O 2.42", "guest_moves_Å": 0.6, "film's_largest_move_Å": 3.7, "lesser_sites_passed": 3}, {"top_eV": 3.17, "neighbours_at_the_top_Å": "O 1.80, O 1.83, O 1.84, O 2.25, Zn 2.76, Zn 2.93", "next_site_eV": 0.66, "neighbours_there_Å": "O 1.93, O 1.94, O 1.97, O 1.97, O 2.01, O 2.21", "guest_moves_Å": 4.3, "film's_largest_move_Å": 3.0, "lesser_sites_passed": 1}], "film's_bonds_changed_at_the_end": {"broken": {"Zn–O": 6}, "made": {"In–O": 1, "Zn–O": 5}}, "lasting_change_in_the_film_eV": -1.16}}}, "run_times": ["further relaxations at one charge, in r²SCAN at the searches' cutoff, in our DFT code, 3 runs (106 atoms): 1,096 to 1,547 s each on 8 vCPUs (AMD EPYC, Intel Xeon).", "a stretch of the search for hops, in r²SCAN at the searches' cutoff, in our DFT code, 11 runs (106 atoms): 4 to 7,612 s each on 8 vCPUs (AMD EPYC, Intel Xeon).", "searches for saddles and their ends with a learned potential, and not DFT, 12 runs (106 atoms): 265 to 961 s each on one shared H100.", "saddles from proposed paths, in r²SCAN at the searches' cutoff, in our DFT code, 3 runs (106 atoms): 2,962 to 6,480 s each on 8 vCPUs (AMD EPYC).", "bands that could complete a lower chain, in r²SCAN at the searches' cutoff, in our DFT code, 3 runs (106 atoms): 15 to 33 s each on one H100.", "relaxations of the film with the guest taken out, in r²SCAN at the searches' cutoff, in our DFT code, 6 runs (105 atoms): 189 to 699 s each on 4 vCPUs (AMD EPYC 9755).", "single points in r²SCAN, with the search for lower states, in our DFT code, 15 runs (105 to 106 atoms): 98 to 578 s each on 8 vCPUs (AMD EPYC 9755).", "a stretch of the search for hops, in r²SCAN at the searches' cutoff, in our DFT code, 6 runs (106 atoms): 313 to 1,265 s each on one H100.", "saddles from proposed paths, in r²SCAN at the searches' cutoff, in our DFT code, 3 runs (106 atoms): 97 to 267 s each on one H100.", "single points in r²SCAN, then r²SCAN+rVV10, then PBEsol, with the search for lower states, in our DFT code, 7 runs (106 atoms): 109 to 261 s each on 8 vCPUs (AMD EPYC 9755).", "single points in HSE06, then DD-PBE0, with the search for lower states, in our DFT code, 7 runs (106 atoms): 17 to 35 s each on one H100."]}